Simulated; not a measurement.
{"formula": "Cu2In2TeS3", "space_group": "C2", "property": "point defect", "of": {"defect": "interstitial H"}, "method": {"name": "HSE06 supercell at one k-point, with the atoms held where r²SCAN left them after a search in PBEsol, and corrected for its size", "program": "VASP 6.6.1, with our DFT code for the band gap and the permittivities, our DFT code for the step to the valence-band top, and pydefect 0.10.1 for the correction", "known_error": "Hydrogen's levels were 0.09 eV from measured ones on average in eight semiconductors. Any check of this hybrid's levels against measurement, here or in the notes, used r²SCAN's step from the supercell's highest filled level to the valence-band top. None was repeated with the hybrid's own step, which is used here. That step is calculated in our DFT code, and is taken to be the same in VASP."}, "notes": ["Charges from +1 to −1 were calculated, in a supercell of 48 atoms whose images lie 10.7 Å apart. There, at one mean-value k-point, away from Γ, VASP relaxed 14 defect structures with PBEsol, and then, with r²SCAN, the best at each charge that the defect held. A relaxation stops, often at its first step in the second functional, once it is predicted to gain under 4 meV more in the first or 8 meV in the second, and that gain is counted. One that runs out of steps may have up to 50 meV left. The size correction (after Kumagai and Oba) uses a static permittivity of 11.4 to 12.5 by axis, from our DFT code's perturbation theory with r²SCAN. That functional gives this crystal a direct gap of only 0.34 eV, so the permittivity is a rough one, from a coarse k-mesh that avoids the points of high symmetry.", "Only its likeliest places were calculated, so a lower one may have been missed. Only the nearest neighbours are listed, so longer bonds may be left out.", "The remaining notes are on the crystal's structure and ground state.", "r²SCAN puts Cu's and Ag's filled d levels too high, so such a compound's gap is typically 0.6 to 1.1 eV too narrow, and can close."], "caution": "Some of these results are doubtful; see the notes after them.", "values": {"host_band_gap_eV": 1.04, "stable_charges": [1, -1], "further_charges_may_be_stable": true, "transition_levels": [{"charges": "+1/-1", "above_valence_band_eV": 0.95, "below_conduction_band_eV": 0.09}]}, "structure": {"cell": {"a": 12.778, "b": 5.715, "c": 5.678, "beta": 116.22}, "sites": [["Cu", "4c", 0.1382, 0, 0.415], ["In", "4c", 0.1297, 0.4597, 0.8648], ["Te", "2a", 0, 0.7695, 0], ["S", "2b", 0, 0.1974, 0.5], ["S", "4c", 0.2498, 0.7282, 0.7255]], "relaxed_in": "r²SCAN", "starting_structure": "a calculated one from the Open Quantum Materials Database"}, "ground_state": {"method": "r²SCAN", "program": "our DFT code", "energy_above_hull_meV_per_atom": 29, "magnetic_order": "none"}, "notes_on_the_results": {"notes": ["VASP then ran HSE06 on three of the defect's structures and on the perfect cell, with the atoms held. Those are the states that were stable in r²SCAN or might become so, and the hybrid hasn't tested any other charge. The valence-band top is the perfect cell's highest level, moved by HSE06's own step from its k-point to the true top, and the gap of 1.0 eV is HSE06's by our DFT code. These values leave out spin–orbit coupling, which narrows the ground state's gap by 0.02 eV. The step from the perfect cell's highest filled level to the valence-band top is 0.14 eV, by two HSE06 runs in our DFT code on r²SCAN's structures: the perfect supercell at its one k-point, and the crystal's own cell on a k-mesh. Having only one k-point shifts that level, usually downwards through the exact exchange, and counting the step from it cancels that error.", "As the Fermi level rises through the gap, the defect's charge goes from +1 to −1. (+1/−1) lies 0.95 eV above the valence-band top and 0.09 eV below the conduction-band bottom. It takes more than one electron at once, but there the charge 0 lies 0.08 eV higher by a hydrogen-like estimate, so near that a negative U isn't shown.", "Counting from the valence-band top, the study from r²SCAN's energies, in the same gap, has (+1/−1) at 0.91 eV.", "At a charge of +1, it has 1 S at 1.38 Å, and one Cu atom has moved 0.7 Å away from it. At a charge of −1, it has 1 Cu at 1.73 Å and 1 In at 1.81 Å.", "The level (+1/−1) lies so near the conduction-band bottom that the charge −1 may not be stable."]}, "run_times": {"this_property": ["Our DFT code, r²SCAN single point (8 atoms, 48 k-points): 7 s on 4 vCPUs (Intel Xeon 6975P-C).", "Our DFT code, HSE06 single point (8 atoms, 75 k-points): 71 s on 16 vCPUs (AMD EPYC).", "Our DFT code, r²SCAN single point with band energies (8 atoms, 5×5×5 k-mesh, bands at 4 k-points): 12 s on 4 vCPUs (AMD EPYC).", "Our DFT code, r²SCAN DFPT permittivity and Born charges with their ground state (8 atoms, 48 k-points): 5.6 min on 4 vCPUs (Intel Xeon 6975P-C).", "Our DFT code, r²SCAN DFPT Γ-point phonons with their ground state (8 atoms, 48 k-points): 58 min on 4 vCPUs (Intel Xeon 6975P-C).", "pydefect, finite-size charge corrections, 16 runs: 2 to 3 s each on 4 vCPUs, summing to 36 s.", "Our DFT code, HSE06 single point of the perfect supercell for the step to the valence-band top (48 atoms, 1 k-point): 52 s on 16 vCPUs (Intel Xeon).", "Our DFT code, HSE06 single point with band edges for the step to the valence-band top (8 atoms, 125 k-points): 72 s on 16 vCPUs (Intel Xeon).", "Its runs, timed or not, include those on the perfect crystal, and the semilocal search for the defect's structures."]}}